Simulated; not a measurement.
{"formula": "AgOF2", "space_group": "C2", "property": "a calculation that gave no result", "of": {"calculation": "the phonons' Boltzmann equation", "settings": {"functional": "r2SCAN", "temperature": 300, "grain": 100}}, "method": {"name": "the phonons' Boltzmann equation, for the crystal as relaxed in r²SCAN+rVV10", "program": "dft"}, "notes": ["The remaining notes are on the crystal's structure and ground state.", "Without a U, the gap in r²SCAN+rVV10 of a compound with moments on an open d shell can be several times too narrow.", "r²SCAN+rVV10 can choose the wrong magnetic order, or give one to a crystal that really has none."], "caution": "Some of these results are doubtful; see the notes after them.", "structure": {"cell": {"a": 11.912, "b": 3.811, "c": 5.795, "beta": 93.15}, "sites": [["Ag", "4c", 0.2489, 0, 0.2465], ["O", "4c", 0.0012, 0.3937, 0.3962], ["F", "4c", 0.1693, 0.5892, 0.0597], ["F", "4c", 0.1748, 0.9049, 0.5604]], "relaxed_in": "r²SCAN+rVV10", "starting_structure": "a calculated one from the Alexandria database"}, "ground_state": {"method": "r²SCAN+rVV10", "program": "dft", "energy_above_hull_meV_per_atom": 79, "magnetic_order": "antiferromagnetic"}, "notes_on_the_results": {"notes": ["The conductivity isn't settled, since the fitted force constants miss the harmonic forces by 6.1%, where the limit is 5%. That is a failure of the fit, which in a magnet or a metal can come of the electrons changing their state as the atoms move.", "The remaining notes are on the crystal's structure and ground state.", "The crystal's relaxation began in space group P1 with 8 atoms in the primitive cell, and ended within 0.03 Å of the higher symmetry of space group C2."]}, "run_times": {"this_calculation": ["Drawing of randomly displaced supercells: 2 s on 4 vCPUs (AMD EPYC).", "r²SCAN+rVV10 single point, 90 runs (spin-polarised): from 14 s (80 atoms, 4 k-points) to 90 s (80 atoms, 18 k-points) on 16 vCPUs (AMD EPYC), summing to 48 min.", "PBEsol+U single point, 4 runs (16 atoms, spin-polarised): from 12 s (20 k-points, light settings) to 16 s (40 k-points) on 4 vCPUs (AMD EPYC), summing to 56 s.", "PBEsol+U single point (16 atoms, 160 k-points, spin-polarised): 30 s on 16 vCPUs (AMD EPYC).", "PBEsol+U search for the lowest filling of the orbitals, 2 runs (16 atoms, 12 k-points, spin-polarised, light settings): 8 to 20 s each on 4 vCPUs (AMD EPYC).", "PBEsol+U relaxation, 3 runs (16 atoms, spin-polarised): from 22 s (72 k-points, 2 steps) to 56 s (84 k-points, 12 steps) on 16 vCPUs (AMD EPYC), summing to 1.8 min.", "PBEsol+U single point with band energies, 2 runs (16 atoms, 160 k-points, spin-polarised): 29 s (bands at 29 k-points) and 57 s (bands at 244 k-points) on 16 vCPUs (AMD EPYC).", "phono3py, harmonic phonons, after a fit of force constants to given forces (8 atoms, 1,350 q-points): 81 s on 16 vCPUs (AMD EPYC).", "Together these used 14 vCPU-hours."]}}